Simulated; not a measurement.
{"formula": "LaNi4Cu8", "space_group": "I4/mmm", "property": "electric field gradients and quadrupole couplings", "method": {"name": "r²SCAN", "program": "our DFT code", "known_error": "In our tests on 74 crystals, 83 quadrupole couplings of various elements lay typically 10% from the measured ones, and within 25% four times in five, though small ones can be far off."}, "notes": ["The gradients are for atoms at rest. Vzz is the tensor's principal value of largest size. A coupling is the size of eQVzz/h, for the isotope's tabulated quadrupole moment Q (Stone, IAEA, INDC(NDS)-0833, 2021). A site's number counts its element's sites in the structure's order.", "The gradient at Ni is less sure than the known error says. In our repeats of gradients over 0.3 × 10²¹ V/m² that passed our other checks, our DFT code's and VASP's sizes differed by over a quarter at 17 of 48 sites of Ni and 12 of 44 of Ir, against 4% of all others."], "caution": "Some of these results are doubtful; see the notes after them.", "values": {"sites": {"La": {"Vzz_1e21_V_per_m2": 2.02, "asymmetry": 0.0, "isotope": "139La", "quadrupole_coupling_size_MHz": 10.1, "highest_NQR_line_MHz": 2.16}, "Ni": {"Vzz_1e21_V_per_m2": 2.95, "asymmetry": 0.99, "isotope": "61Ni", "quadrupole_coupling_size_MHz": 11.6, "highest_NQR_line_MHz": 6.66}, "Cu1": {"Vzz_1e21_V_per_m2": 3.65, "asymmetry": 0.73, "Vzz_axis": "at right angles to c (towards a neighbouring Cu)", "isotope": "63Cu", "quadrupole_coupling_size_MHz": 19.4, "highest_NQR_line_MHz": 10.5}, "Cu2": {"Vzz_1e21_V_per_m2": -4.77, "asymmetry": 0.06, "Vzz_axis": "at right angles to c", "isotope": "63Cu", "quadrupole_coupling_size_MHz": 25.4, "highest_NQR_line_MHz": 12.7}}}, "structure": {"cell": {"a": 8.362, "c": 4.784}, "sites": [["La", "2a", 0, 0, 0], ["Ni", "8f", 0.25, 0.25, 0.25], ["Cu", "8i", 0.3542, 0, 0], ["Cu", "8j", 0.2669, 0.5, 0]], "relaxed_in": "r²SCAN", "starting_structure": "a calculated one from the Alexandria database"}, "ground_state": {"method": "r²SCAN", "program": "our DFT code", "energy_above_hull_meV_per_atom": 40, "magnetic_order": "none"}, "notes_on_the_results": {"notes": ["By Löwdin's projections, Cu1's d orbitals hold 9.77 electrons, and dxy + dx²−y² − (dxz + dyz)/2 − dz² is 0.00, with z along the axis of Vzz; Cu2's d orbitals hold 9.75 electrons, and dxy + dx²−y² − (dxz + dyz)/2 − dz² is +0.02, with z along the axis of Vzz. These counts move charge from anions to cations, so they compare only between sites with like neighbours, and to about 0.03 electron. A positive imbalance makes Vzz more positive, but uneven p orbitals, which aren't counted, often outweigh it.", "At La and Ni, a coarser mesh of k-points may change the gradient by up to a quarter, or by 0.04 × 10²¹ V/m² where it is small.", "Where the asymmetry is near 1, Vzz's sign and axis say little."]}, "run_times": {"this_property": ["Our DFT code, r²SCAN single point with electric field gradients (13 atoms, 1,215 k-points): 22 s on 16 vCPUs (AMD EPYC).", "Our DFT code, r²SCAN single point with electric field gradients (13 atoms, 648 k-points): 50 s on 4 vCPUs (AMD EPYC).", "Our DFT code, r²SCAN single point (13 atoms, 648 k-points): 64 s on 4 vCPUs (AMD EPYC).", "Together these used 13 vCPU-minutes."]}}